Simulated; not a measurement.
{"formula": "Sc11Co4Al9", "space_group": "Cmmm", "property": "relaxed structure and formation energy", "method": {"name": "r²SCAN", "program": "dft", "known_error": "On magnetic metals in our tests, it missed measured formation enthalpies by 0.08 eV per atom and volumes by 2% on average. Its competing phases and elements may have used any of our builds. Put on one zero, their energies agreed within 0.13 meV per atom in nine of ten, but about one magnetic run in fifty ended in another state."}, "notes": ["A learned potential took the relaxation's first steps, and DFT finished it. No distortion of lower symmetry was looked for, except any that an order of spins or orbitals brings, so the crystal may be unstable against one.", "The hull is built from a list of measured and predicted phases of these elements, in the same method. Most of those were relaxed by a learned potential and then loosely by DFT, which in a few left the potential's cell as it was.", "In our tests the cohesive energies of 22 transition metals missed by 0.4 eV per atom on average, and a compound carries its elements' errors in proportion.", "The states at the Fermi level are averaged over about 0.1 eV.", "A label such as Sc1 counts that element's sites, in the structure's order.", "The formation energy is relative to hcp Sc (ferromagnetic in r²SCAN, unlike the real metal; the moments lower that metal by about 40 meV per Sc atom), ferromagnetic fcc Co (lower in r²SCAN than its usual form) and fcc Al.", "Our list of phases has no other structure of this formula, so none was compared.", "r²SCAN puts the magnetic metals Cr, Fe and Co too low in energy beside many of their compounds, so one that has been made can seem unstable, most of all where that element is among its competing phases. In our tests, the formation energies of CoSb, Co₂P, Zr₂Co, HfCo₂, FeGe, FeSi and Cr₃Si lay about 0.1 to 0.2 eV per atom above measured ones, but those of Pt's alloys with Cr or Fe (CrPt₃, FePt, FePt₃ and Fe₃Pt) lay about as far below.", "r²SCAN can give a metal moments that are too large, or that the real one lacks, and can choose the wrong order."], "caution": "Some of these results are doubtful; see the notes after them.", "structure": {"cell": {"a": 13.31, "b": 19.932, "c": 3.24}, "sites": [["Sc", "2a", 0, 0, 0], ["Sc", "4g", 0.3092, 0, 0], ["Sc", "4i", 0, 0.1611, 0], ["Sc", "4i", 0, 0.3742, 0], ["Sc", "8p", 0.242, 0.171, 0], ["Co", "8q", 0.1553, 0.3983, 0.5], ["Al", "2c", 0.5, 0, 0.5], ["Al", "8q", 0.1024, 0.267, 0.5], ["Al", "8q", 0.1497, 0.0697, 0.5]], "relaxed_in": "r²SCAN", "before_relaxation": {"source": "a calculated one from the Alexandria database", "space_group": "Cmmm", "cell": {"a": 13.242, "b": 19.83, "c": 3.289}, "sites": [["Sc", "2a", 0, 0, 0], ["Sc", "4g", 0.3102, 0, 0], ["Sc", "4i", 0, 0.1615, 0], ["Sc", "4i", 0, 0.3735, 0], ["Sc", "8p", 0.244, 0.1702, 0], ["Co", "8q", 0.1537, 0.3982, 0.5], ["Al", "2c", 0.5, 0, 0.5], ["Al", "8q", 0.1033, 0.2658, 0.5], ["Al", "8q", 0.1494, 0.07, 0.5]]}}, "values": {"formation_energy_eV_per_atom": -0.472, "energy_above_hull_meV_per_atom": 0, "cohesive_energy_eV_per_atom": 4.45, "band_gap_eV": 0.0, "states_at_fermi_level_per_eV_per_atom": 0.45, "unenhanced_sommerfeld_coefficient_mJ_per_K2_per_mol_of_atoms": 1.06, "density_g_per_cm3": 3.76, "volume_Å3_per_atom": 17.91, "magnetic_order": "antiferromagnetic", "kind_of_order_is_decided_in_this_method": false, "net_moment_μB_per_formula_unit": 0.0, "dimensions_of_bonding": 3, "is_polar": false, "nearest_neighbours_Å": {"Sc–Co": 2.53, "Co–Al": 2.67, "Sc–Al": 2.87}, "neighbours": {"Sc1": "8 Al at 2.92 Å and 4 Sc (2 at 3.21 and 2 at 3.24 Å) [cuboctahedron]", "Sc2": "4 Co at 2.64 Å, 6 Al at 3.01 Å and 6 Sc (2 at 3.24, 2 at 3.52 and 2 at 3.57 Å)", "Sc3": "8 Al (4 at 2.99 and 4 at 3.15 Å) and 5 Sc (1 at 3.21, 2 at 3.23 and 2 at 3.24 Å)", "Sc4": "4 Co at 2.67 Å, 6 Al (2 at 2.99 and 4 at 3.01 Å) and 6 Sc (2 at 3.24, 2 at 3.55 and 2 at 3.57 Å)", "Sc5": "2 Co at 2.53 Å (80° apart), 6 Al (2 at 2.87, 2 at 2.91 and 2 at 3.12 Å) and 4 Sc (1 at 3.16, 1 at 3.23 and 2 at 3.24 Å)", "Co": "6 Sc (2 at 2.53, 2 at 2.64 and 2 at 2.67 Å) and 3 Al (1 at 2.67, 1 at 2.71 and 1 at 2.90 Å)", "Al1": "4 Co at 2.90 Å, 8 Sc (4 at 2.99 and 4 at 3.01 Å) and 2 Al at 3.24 Å", "Al2 and Al3": "1 Co at 2.67 to 2.71 Å, 3 Al (1 at 2.73 to 2.78 and 2 at 3.24 Å) and 8 Sc at 2.87 to 3.15 Å [distorted anticuboctahedron]"}, "shortest_distances_of_other_pairs_Å": {"Co–Co": 3.24}, "lowest_mixture_of_other_formulas": [{"formula": "Sc4CoAl3", "space_group": "P4/mmm", "share_of_atoms": 0.5, "formation_energy_eV_per_atom": -0.456, "structure_is_from": "Alexandria"}, {"formula": "Sc2CoAl", "space_group": "P4/mmm", "share_of_atoms": 0.25, "formation_energy_eV_per_atom": -0.435, "structure_is_from": "Alexandria"}, {"formula": "Sc2CoAl3", "space_group": "P6_3/mmc", "share_of_atoms": 0.25, "formation_energy_eV_per_atom": -0.536, "structure_is_by_analogy": true}], "energy_above_that_mixture_meV_per_atom": -1}, "notes_on_the_results": {"notes": ["The relaxed crystal is itself among the listed phases, one from Alexandria.", "The magnetic order is undecided, since the lowest states are too close to rank with confidence."]}, "run_times": {"relaxation_and_ground_state": ["The learned potential PET-OMat, first guess at the structure, which DFT may not use (24 atoms): 8 s on 4 vCPUs (AMD EPYC).", "r²SCAN single point (24 atoms, 24 k-points, spin-polarised): 26 s on 4 vCPUs (AMD EPYC).", "r²SCAN single point, 16 runs: from 10 s (24 atoms, 108 k-points, light settings) to 84 s (24 atoms, 216 k-points, spin-polarised) on 16 vCPUs (AMD EPYC), summing to 10 min.", "r²SCAN relaxation, 5 runs (24 atoms, spin-polarised): from 37 s to 2.5 min (both of those: 216 k-points, 4 steps) on 16 vCPUs (AMD EPYC), summing to 7.2 min.", "r²SCAN single point, 8 runs (spin-polarised, light settings): from 2.1 min (48 atoms, 48 k-points) to 11 min (96 atoms, 36 k-points) on 16 vCPUs (AMD EPYC), summing to 31 min.", "r²SCAN single point with band energies (24 atoms, 216 k-points, bands at 120 k-points, spin-polarised): 89 s on 16 vCPUs (AMD EPYC).", "Together these used 13 vCPU-hours."]}}